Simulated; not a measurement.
{"formula": "ZnInGaO4", "space_group": "R3m", "property": "a dopant's or impurity's charge states, levels and formation energy", "of": {"defect": "Pt on Ga's site"}, "series": ["Guests on Ga's site in ZnInGaO4 (R3m)", "Pt on Ga's site in different crystals"], "results": {"r²SCAN": {"method": {"name": "r²SCAN supercell at one k-point, searched from several starting structures in PBEsol, corrected for its size, and set against HSE06's band edges", "program": "VASP 6.6.1 for the supercells and the alignment of the band edges, and our DFT code for the host's permittivities, gap in HSE06 and competing phases, with our own scripts for the search, the relaxations and the size correction", "known_error": "As it's run here, against 33 measured levels of 4d and 5d metals on a site (21 in Si or Ge), this method was 0.18 eV off on average, or 14% of the gap (35% at worst), and mostly too high, where guessing mid-gap is 26% off. Any that it didn't find in the gap (5) count as at its edge. That passed our mark. The tests of the method as it's run here weren't blind: the calculation, and our rules for which values count, were refined after results on those cases had been seen, though nothing was fitted to them. Formation energies were checked only for 8 interstitial 3d metals in Si, and were 0.43 eV (16%) from measured ones on average, and mostly too low.", "formation_energies": "They are VASP's, all lowered by 0.07 eV, which is our DFT code's difference from it on single points at a charge of 0, each with its own elements. That is because VASP's PAW files here are lighter."}, "values": {"host_band_gap_in_HSE06_eV": 3.03, "stable_charges": [2, 1, 0, -1], "transition_levels": [{"charges": "+2/+1", "above_valence_band_eV": 0.42, "below_conduction_band_eV": 2.61}, {"charges": "+1/0", "above_valence_band_eV": 1.13, "below_conduction_band_eV": 1.89}, {"charges": "0/-1", "above_valence_band_eV": 2.14, "below_conduction_band_eV": 0.88}], "formation_energy_with_fermi_level_at_valence_band_top_eV": {"+2": 0.61, "+1": 1.03, "0": 2.17, "-1": 4.31}, "formation_energy_with_fermi_level_in_mid_gap_eV": 2.17, "growth_for_these_energies": {"favours_the_defect": "most", "chemical_potentials_from_elements_at_0_K_eV": {"Pt": 0.0, "Ga": -3.53}, "in_equilibrium_with": ["the phases into which the crystal would decompose, in its place", "elemental Pt", "solid Pt₂In₂O₇ from the Materials Project", "solid ZnO from the Materials Project", "solid In₂O₃ from the Materials Project", "solid ZnGa₂O₄ from the Materials Project"]}, "unpaired_electrons": {"+2": 1, "+1": 2, "0": 1, "-1": 0}, "capture_of_a_carrier": {"charge_before": 1, "captures": "electron", "zero_phonon_line_eV": 1.89, "relaxation_energy_eV": 0.99, "mean_phonon_energy_meV": 60, "huang_rhys_factor": 16.6, "classical_barrier_to_nonradiative_capture_eV": 0.21, "emission_peak_if_radiative_eV": 0.9, "emission_width_at_300_K_eV": 0.63}}, "bader_charges": {"method": "Bader's partition of r²SCAN's density in our DFT code, on VASP's structures and spins, in units of e. They are usually much smaller than formal charges.", "by_the_cell's_charge": {"+2": {"guest": 1.6, "atom_that_it_replaces": 1.99, "nearest_neighbours": [{"element": "O", "count": 5, "mean_charge": -1.09, "in_the_perfect_crystal": -1.33}]}, "+1": {"guest": 1.5, "atom_that_it_replaces": 1.99, "nearest_neighbours": [{"element": "O", "count": 5, "mean_charge": -1.14, "in_the_perfect_crystal": -1.33}]}, "0": {"guest": 1.23, "atom_that_it_replaces": 1.99, "nearest_neighbours": [{"element": "O", "count": 5, "mean_charge": -1.19, "in_the_perfect_crystal": -1.33}]}, "−1": {"guest": 0.84, "atom_that_it_replaces": 1.99, "nearest_neighbours": [{"element": "O", "count": 4, "mean_charge": -1.21, "in_the_perfect_crystal": -1.33}]}}}, "second_code": {"method": "Our DFT code repeated the stable states in r²SCAN as single points on VASP's structures and spins, with its own PAW files and its own energies of the elements. It then searched each for a lower electronic state, with the spin free and the atoms held. The structures, the band edges, any change in a larger supercell and any hydrogen-like estimate are taken from the first calculation, so those aren't checked.", "levels_above_valence_band": {"(+2/+1)": {"VASP_eV": 0.42, "dft_eV": 0.47, "difference_as_percent_of_the_gap": 1.7}, "(+1/0)": {"VASP_eV": 1.13, "dft_eV": 1.17, "difference_as_percent_of_the_gap": 1.2}, "(0/−1)": {"VASP_eV": 2.14, "dft_eV": 2.15, "difference_as_percent_of_the_gap": 0.0}}, "formation_energy_from_the_elements_in_mid_gap": {"VASP_eV": 5.76, "dft_eV": 5.7, "difference_as_percent": -1.1}, "search_by_charge": {"+2": "It found no state more than 0.05 eV lower.", "+1": "It found no state more than 0.05 eV lower.", "0": "It found no state more than 0.05 eV lower.", "−1": "It found no state more than 0.05 eV lower."}}, "g0w0": {"method": "Our DFT code ran G₀W₀ from r²SCAN, without spin–orbit coupling, on the host's own cell, with a k-mesh of 9×9×3, and on the defect's closed shells, with the supercell's 63 sites and one k-point. A closed shell's quasiparticle gives the level with the atoms held, and our own code corrects that for the cell's size, taking its charge as a point. VASP's energy of the relaxation that follows is added where an electron leaves, and subtracted where one arrives. A level that takes several electrons at once is the mean of its steps. These levels weren't converged in the cell's size or checked against measurements, and a d or f level can depend strongly on the functional from which G₀W₀ starts.", "host's_gap_eV": 3.63, "levels": {"(0/−1)": {"r²SCAN's_level_as_percent_of_HSE06's_gap": 71, "G₀W₀'s_level_above_its_valence_band_eV": 2.36, "as_percent_of_its_gap": 65, "steps": [{"from_charge": -1, "to_charge": 0, "G₀W₀'s_level_with_the_atoms_held_eV": 1.47, "r²SCAN's_relaxation_energy_eV": 0.89}]}}}}, "HSE06": {"method": {"name": "HSE06 supercell at one k-point, with the atoms relaxed from where r²SCAN left them after a search in PBEsol, and corrected for its size", "program": "Our DFT code, after the semilocal runs in VASP 6.6.1, with our own scripts for the search, the relaxations and the size correction", "known_error": "As it's run here, against 33 measured levels of 4d and 5d metals on a site (21 in Si or Ge), this method was 0.12 eV off on average, or 10% of the gap (32% at worst), and mostly too high, where guessing mid-gap is 26% off. Any that it didn't find in the gap (6) count as at its edge. That passed our mark. The tests of the method as it's run here weren't blind: the calculation, and our rules for which values count, were refined after results on those cases had been seen, though nothing was fitted to them."}, "values": {"host_band_gap_eV": 3.06, "stable_charges": [2, 1, 0, -1], "transition_levels": [{"charges": "+2/+1", "above_valence_band_eV": 0.04, "below_conduction_band_eV": 3.01}, {"charges": "+1/0", "above_valence_band_eV": 1.01, "below_conduction_band_eV": 2.05}, {"charges": "0/-1", "above_valence_band_eV": 2.11, "below_conduction_band_eV": 0.95}], "capture_of_a_carrier": {"charge_before": 1, "captures": "electron", "zero_phonon_line_eV": 2.05, "relaxation_energy_eV": 1.02, "mean_phonon_energy_meV": 73, "huang_rhys_factor": null, "classical_barrier_to_nonradiative_capture_eV": 0.26, "emission_peak_if_radiative_eV": 1.04, "emission_width_at_300_K_eV": 0.68}}}, "DD-RSH-CAM": {"method": {"name": "DD-RSH-CAM supercell at one k-point, with the atoms relaxed from where r²SCAN left them after a search in PBEsol, and corrected for its size", "program": "Our DFT code, after the semilocal runs in VASP 6.6.1, with our own scripts for the search, the relaxations and the size correction", "known_error": "As it's run here, against 31 measured levels of 4d and 5d metals on a site (21 in Si or Ge), this method was 0.17 eV off on average, or 13% of the gap (32% at worst), and mostly too high, where guessing mid-gap is 25% off. Any that it didn't find in the gap (6) count as at its edge. That passed our mark. It gave no value for 2 more. The tests of the method as it's run here weren't blind: the calculation, and our rules for which values count, were refined after results on those cases had been seen, though nothing was fitted to them."}, "values": {"host_band_gap_eV": 4.49, "stable_charges": [2, 1, 0, -1], "transition_levels": [{"charges": "+2/+1", "above_valence_band_eV": 0.85, "below_conduction_band_eV": 3.63}, {"charges": "+1/0", "above_valence_band_eV": 1.92, "below_conduction_band_eV": 2.56}, {"charges": "0/-1", "above_valence_band_eV": 3.15, "below_conduction_band_eV": 1.34}], "capture_of_a_carrier": {"charge_before": 1, "captures": "electron", "zero_phonon_line_eV": 2.56, "relaxation_energy_eV": 1.1, "mean_phonon_energy_meV": 76, "huang_rhys_factor": 14.5, "classical_barrier_to_nonradiative_capture_eV": 0.48, "emission_peak_if_radiative_eV": 1.46, "emission_width_at_300_K_eV": 0.72}}}}, "agreement": "The functionals r²SCAN, HSE06 and DD-RSH-CAM agree that this defect can turn positive (a donor level) or negative (an acceptor level), and that it is stable at a charge of +2, +1, 0 and −1. A level counts here however deep it is, and needn't dope the crystal. Of the levels that can be compared, (+2/+1) differs most: r²SCAN, HSE06 and DD-RSH-CAM put it 14%, 1% and 19% of the way up their gaps, and differ by 18% of the gap. These results aren't independent: the hybrids start from r²SCAN's structures and spins, or from each other's, and try no other charge, and r²SCAN takes HSE06's band edges.", "formation_energy_from_the_elements_in_mid_gap": {"about": "The guest comes from its element at 0 K, and any atom that it replaces returns to its own, so no compound limits their chemical potentials. The Fermi level is in the middle of HSE06's gap, and each method has its own lowest charge there. The elements have r²SCAN's structures and magnetic orders in each method, but for weak moments and moves worth under 0.05 eV, and any change that r²SCAN found in a larger supercell is added in each. Unless it's noted otherwise, the r²SCAN and rev-vdW-DF2 values are VASP's, shifted by our DFT code's difference from it on single points in r²SCAN. The HSE06 value comes from the same code and supercells as its levels, with no dispersion forces. The rev-vdW-DF2 value comes from single points in VASP on r²SCAN's structures and spins, at each charge within 0.5 eV of the lowest in r²SCAN. HSE06's and rev-vdW-DF2's formation energies haven't been checked against measurements. HSE06's value rests on elemental Pt, and a hybrid is poorly suited to a metal with partly filled d bands.", "r²SCAN": {"program": "VASP, shifted towards our DFT code", "charge": 0, "energy_eV": 5.7}, "HSE06": {"program": "our DFT code", "charge": 0, "energy_eV": 5.56, "by_charge_with_fermi_level_at_valence_band_top_eV": {"+2": 4.51, "+1": 4.55, "0": 5.56, "−1": 7.67}}, "rev-vdW-DF2": {"program": "VASP, shifted towards our DFT code", "charge": 0, "energy_eV": 5.63}, "agreement": {"on_the_sign": "they agree", "spread_eV": 0.14, "spread_as_percent_of_the_mean_size": 2}}, "explaining_quantities": {"about": "These are for the first supercell, and the charges that came out stable, except those whose energy is only an estimate. Each functional relaxes from the last one's structure, and stops once it's predicted to gain under 8 meV more (16 in r²SCAN, after its first step), so distances may be a few hundredths of an Å off its own minimum, or still the last one's. One k-point can split bonds that should be equal, by as much as 6% for a soft centre in a narrow gap, and so a splitting of that size doesn't show a real distortion. A guest's move off its site may be false too. Orbitals are Kohn–Sham ones at the supercell's one k-point, which misses the band edges, and count from that functional's own valence-band top with no correction for the cell's charge, so they aren't transition levels. The nearest atoms needn't all be bonded.", "host_band_edges_on_r²SCAN's_structure_with_the_mean_potentials_aligned": {"r²SCAN": {"valence_band_top_eV": 0.0, "conduction_band_bottom_eV": 1.76}, "HSE06": {"valence_band_top_eV": -0.96, "conduction_band_bottom_eV": 2.07}}, "host_static_permittivity_in_r²SCAN_principal_values": [9.4, 9.4, 13.0], "r²SCAN": {"moments_and_shares": "within VASP's atomic spheres", "nearest_atoms_of_the_replaced_atom_Å": {"O": [1.91, 1.91, 1.91, 1.95, 1.97]}, "by_charge": {"+2": {"nearest_atoms_Å": {"O": [1.92, 1.98, 1.99, 1.99, 2.0]}, "guest_off_its_site_Å": 0.25, "largest_move_of_a_host_atom_Å": 0.25, "the_cell's_moment_μB": 1, "moment_on_the_guest_μB": 0.24, "highest_filled_orbital": {"eV": -0.2, "percent_on_the_guest": 18}, "lowest_empty_orbital": {"eV": 0.0, "percent_on_the_guest": 25}}, "+1": {"nearest_atoms_Å": {"O": [2.0, 2.0, 2.0, 2.02, 2.03]}, "guest_off_its_site_Å": 0.04, "largest_move_of_a_host_atom_Å": 0.12, "the_cell's_moment_μB": 2, "moment_on_the_guest_μB": 1.03, "highest_filled_orbital": {"eV": 0.01, "percent_on_the_guest": 21}, "lowest_empty_orbital": {"eV": 0.55, "percent_on_the_guest": 55}}, "0": {"nearest_atoms_Å": {"O": [2.02, 2.03, 2.03, 2.03, 2.18]}, "guest_off_its_site_Å": 0.27, "largest_move_of_a_host_atom_Å": 0.26, "the_cell's_moment_μB": 1, "moment_on_the_guest_μB": 0.59, "highest_filled_orbital": {"eV": 0.34, "percent_on_the_guest": 46}, "lowest_empty_orbital": {"eV": 1.34, "percent_on_the_guest": 64}}, "-1": {"nearest_atoms_Å": {"O": [2.01, 2.01, 2.04, 2.05, 2.58]}, "guest_off_its_site_Å": 0.51, "largest_move_of_a_host_atom_Å": 0.31, "the_cell's_moment_μB": 0, "highest_filled_orbital": {"eV": 0.8, "percent_on_the_guest": 58}, "lowest_empty_orbital": {"eV": 2.88, "percent_on_the_guest": 6}}}}, "HSE06": {"moments_and_shares": "Hirshfeld's and Voronoi's, in our DFT code", "nearest_atoms_of_the_replaced_atom_Å": {"O": [1.91, 1.91, 1.91, 1.95, 1.97]}, "by_charge": {"+2": {"nearest_atoms_Å": {"O": [1.88, 1.89, 1.89, 1.98, 1.99]}, "guest_off_its_site_Å": 0.1, "largest_move_of_a_host_atom_Å": 0.14, "the_cell's_moment_μB": 1, "moment_on_the_guest_μB": 0.47, "highest_filled_orbital": {"eV": -0.12, "percent_on_the_guest": 10}, "lowest_empty_orbital": {"eV": 1.36, "percent_on_the_guest": 42}}, "+1": {"nearest_atoms_Å": {"O": [1.97, 1.97, 1.98, 1.98, 2.0]}, "guest_off_its_site_Å": 0.01, "largest_move_of_a_host_atom_Å": 0.08, "the_cell's_moment_μB": 2, "moment_on_the_guest_μB": 1.13, "highest_filled_orbital": {"eV": 0.1, "percent_on_the_guest": 19}, "lowest_empty_orbital": {"eV": 2.04, "percent_on_the_guest": 52}}, "0": {"nearest_atoms_Å": {"O": [1.99, 2.01, 2.02, 2.02, 2.16]}, "guest_off_its_site_Å": 0.23, "largest_move_of_a_host_atom_Å": 0.23, "the_cell's_moment_μB": 1, "moment_on_the_guest_μB": 0.65, "highest_filled_orbital": {"eV": 0.5, "percent_on_the_guest": 38}, "lowest_empty_orbital": {"eV": 2.91, "percent_on_the_guest": 57}}, "-1": {"nearest_atoms_Å": {"O": [2.0, 2.0, 2.01, 2.03, 2.61]}, "guest_off_its_site_Å": 0.49, "largest_move_of_a_host_atom_Å": 0.29, "the_cell's_moment_μB": 0, "highest_filled_orbital": {"eV": 1.07, "percent_on_the_guest": 50}, "lowest_empty_orbital": {"eV": 4.2, "percent_on_the_guest": 3}}}}, "DD-RSH-CAM": {"moments_and_shares": "Hirshfeld's and Voronoi's, in our DFT code", "nearest_atoms_of_the_replaced_atom_Å": {"O": [1.91, 1.91, 1.91, 1.95, 1.96]}, "by_charge": {"+2": {"nearest_atoms_Å": {"O": [1.87, 1.87, 1.88, 1.96, 1.98]}, "guest_off_its_site_Å": 0.09, "largest_move_of_a_host_atom_Å": 0.14, "the_cell's_moment_μB": 1, "moment_on_the_guest_μB": 0.49, "highest_filled_orbital": {"eV": -0.04, "percent_on_the_guest": 11}, "lowest_empty_orbital": {"eV": 3.04, "percent_on_the_guest": 44}}, "+1": {"nearest_atoms_Å": {"O": [1.97, 1.97, 1.97, 1.98, 1.99]}, "guest_off_its_site_Å": 0.01, "largest_move_of_a_host_atom_Å": 0.08, "the_cell's_moment_μB": 2, "moment_on_the_guest_μB": 1.17, "highest_filled_orbital": {"eV": 0.18, "percent_on_the_guest": 19}, "lowest_empty_orbital": {"eV": 3.72, "percent_on_the_guest": 53}}, "0": {"nearest_atoms_Å": {"O": [1.99, 2.0, 2.02, 2.02, 2.16]}, "guest_off_its_site_Å": 0.22, "largest_move_of_a_host_atom_Å": 0.22, "the_cell's_moment_μB": 1, "moment_on_the_guest_μB": 0.69, "highest_filled_orbital": {"eV": 0.61, "percent_on_the_guest": 42}, "lowest_empty_orbital": {"eV": 4.68, "percent_on_the_guest": 57}}, "-1": {"nearest_atoms_Å": {"O": [2.0, 2.0, 2.01, 2.02, 2.64]}, "guest_off_its_site_Å": 0.48, "largest_move_of_a_host_atom_Å": 0.29, "the_cell's_moment_μB": 0, "highest_filled_orbital": {"eV": 1.3, "percent_on_the_guest": 58}, "lowest_empty_orbital": {"eV": 5.68, "percent_on_the_guest": 2}}}}}, "structure": {"host": {"relaxed_in": "r²SCAN", "relaxed_by": "our DFT code", "cell": {"a": 3.311, "c": 25.765}, "sites": [["Zn", "3a", 0, 0, 0], ["In", "3a", 0, 0, 0.2157], ["Ga", "3a", 0, 0, 0.4317], ["O", "3a", 0, 0, 0.0977], ["O", "3a", 0, 0, 0.3553], ["O", "3a", 0, 0, 0.5074], ["O", "3a", 0, 0, 0.9235]], "starting_structure": "a calculated one from the Materials Project"}, "defect_in_r²SCAN": {"supercell_vectors_Å": [[-4.966, -8.601, 0.0], [4.966, -8.601, 0.0], [-1.655, -4.779, 8.588]], "the_16_nearest_atoms_from_the_guest_by_charge_Å": {"+2": [["O", 0.08, -1.92, -0.01], ["O", -1.48, 1.31, -0.04], ["O", 0.03, 0.12, 1.99], ["O", 0.01, 0.08, -1.99], ["O", 1.56, 1.25, -0.07], ["Zn", 0.05, -1.86, -2.6], ["Ga", -1.69, -2.73, 0.03], ["Zn", 1.67, 1.2, -2.51], ["Ga", -3.24, 0.26, 0.01], ["Zn", -1.6, 1.23, -2.57], ["Ga", 1.81, -2.73, 0.05], ["Ga", 3.34, 0.24, 0.02], ["Ga", -1.55, 3.19, 0.03], ["Ga", 1.64, 3.15, 0.01], ["In", 0.04, -1.74, 3.14], ["O", -3.24, -1.65, -0.01]], "+1": [["O", 1.71, 1.04, -0.07], ["O", -0.05, -2.0, -0.09], ["O", -0.02, 0.01, 2.0], ["O", -1.75, 1.01, -0.1], ["O", -0.02, 0.0, -2.03], ["Zn", 1.67, 1.0, -2.55], ["Zn", -0.03, -1.95, -2.55], ["Zn", -1.72, 0.99, -2.55], ["Ga", 3.33, 0.0, -0.01], ["Ga", 1.66, -2.88, -0.01], ["Ga", 1.63, 2.94, 0.0], ["Ga", -1.74, -2.88, 0.0], ["Ga", -1.68, 2.93, -0.01], ["Ga", -3.38, -0.01, -0.01], ["In", 1.65, 0.99, 3.07], ["In", -0.03, -1.92, 3.07]], "0": [["O", -0.14, 0.08, 2.01], ["O", 1.56, 1.3, -0.03], ["O", -0.35, -2.0, -0.02], ["O", -0.11, 0.06, -2.03], ["O", -1.89, 1.09, -0.06], ["Ga", 3.1, 0.16, 0.01], ["Ga", 1.4, -2.77, 0.01], ["Zn", 1.48, 1.17, -2.52], ["Zn", -0.28, -1.87, -2.53], ["Zn", -1.84, 1.05, -2.45], ["Ga", 1.4, 3.12, 0.02], ["Ga", -2.0, -2.78, 0.02], ["O", 3.03, -1.76, 0.01], ["Ga", -1.87, 2.99, 0.01], ["Ga", -3.53, 0.12, 0.01], ["In", -0.24, -1.81, 3.05]], "-1": [["O", 1.38, 1.46, -0.03], ["O", -0.58, -1.93, -0.04], ["O", -0.29, 0.17, 2.01], ["O", -0.26, 0.15, -2.03], ["O", -2.23, 1.29, -0.03], ["Ga", 1.2, -2.57, 0.02], ["Ga", 2.83, 0.25, 0.02], ["Zn", 1.29, 1.3, -2.49], ["Zn", -0.48, -1.77, -2.49], ["Zn", -2.01, 1.16, -2.33], ["O", 2.89, -1.67, 0.05], ["Ga", -2.23, -2.65, 0.04], ["Ga", 1.18, 3.25, 0.04], ["O", 2.89, 0.24, -1.96], ["O", 1.23, -2.62, -1.96], ["O", 1.21, -2.62, 1.98]]}}}, "notes": {"on all the methods": ["Charges from +3 to −1 were calculated, in a supercell of 63 atoms whose images lie 9.9 Å apart. There, at one mean-value k-point, away from Γ, VASP relaxed 96 defect structures with PBEsol, and then, with r²SCAN, the best at each charge that the defect held. A relaxation stops, often at its first step in the second functional, once it is predicted to gain under 4 meV more in the first or 8 meV in the second (16 after its first step), and that gain is counted. One that runs out of steps may have up to 50 meV left. The size correction (after Kumagai and Oba) uses a static permittivity of 9.4 to 13.0 by axis. Of the structures in PBEsol, 60 began from random distortions, at charges of +3, +2, +1, 0 and −1, and three of these came to no usable end. Where PBEsol left other forms near the best there, the lowest few were relaxed in r²SCAN too. Last, four in PBEsol began from the best structure of a nearby charge. That stage found no clearly lower state that is counted.", "With r²SCAN, VASP also ran the states that are stable or nearly so in a larger supercell, of 175 atoms whose images lie 12.8 Å apart, but at a charge of +2, a carrier that was held in the first cell didn't stay localised there by our test, which can be too strict. So they all keep the first cell's energies, of which that state's is less sure than usual.", "Only the nearest neighbours are listed, so longer bonds may be left out.", "Every value leaves out spin–orbit coupling, which in r²SCAN narrows the host's gap by 0.02 eV (1%). It is strong in the 5d shell of Pt, so any level or spin that involves that shell is less sure.", "The host was relaxed with its symmetry kept. On a coarser k-mesh that both codes took, VASP's gap with the supercell's PAW files differs from our DFT code's in HSE06 by −0.051 eV (−1.7%), and in DD-RSH-CAM by −0.065 eV (−1.5%). The conduction-band bottom is set by our DFT code's gap, so depths below it from VASP's cells would change by as much against VASP's own.", "DD-RSH-CAM's share of exact exchange comes from the electronic permittivity in r²SCAN, and wasn't made self-consistent. Fitted to the screening in the random-phase approximation on r²SCAN's bands, its inverse range is 1.45 Å⁻¹.", "The search can still miss a lower structure. In 91 settled defects of a random sample, twelve further random starting structures at each charge that they held lowered the least energy at some Fermi level by over 0.1 eV in 11, in r²SCAN's first supercell. The median of those falls was 0.4 eV (17% of the gap), and the largest 1.9 eV. Counting unstable charges too, 27 of 424 states fell by over 0.1 eV. This record's values include no such further random structures.", "To scale any error here, 0.1 eV is 3.3% of this crystal's gap in HSE06. The tests and other runs of ours that the methods' notes cite mostly used earlier builds of the programs."], "on r²SCAN": ["Aligned by the mean electrostatic potential, HSE06's valence-band top lies 0.96 eV below r²SCAN's, and its conduction-band bottom 0.32 eV above r²SCAN's, whose gap is 1.76 eV with the supercell's settings. Unless it is said below, a deep level stays put while those edges move, so its depth changes by that edge's shift.", "At a charge of +1, with two unpaired electrons and 55% of the atoms' spin on one Pt, it has 5 O at 2.00 to 2.03 Å, where Ga had 5 O at 1.91 to 1.97 Å. At a charge of 0, with one unpaired electron and 65% of the atoms' spin on one Pt, it has 5 O at 2.02 to 2.18 Å, where Ga had 5 O at 1.91 to 1.97 Å, and lies 0.3 Å off the site. At a charge of +2, with one unpaired electron and 35% of the atoms' spin on one Pt and one O, it has 5 O at 1.92 to 2.00 Å, where Ga had 5 O at 1.91 to 1.97 Å. At a charge of −1, it has 4 O at 2.01 to 2.05 Å, where Ga had 5 O at 1.91 to 1.97 Å (of which 1 O is now 2.58 Å away), and lies 0.5 Å off the site.", "At a charge of +3 it or the atoms near it can rearrange, but the best such structure that was found misses being stable by 0.46 eV where it comes nearest: it has 5 O at 1.85 to 1.99 Å, where Ga had 5 O at 1.91 to 1.97 Å, and one O atom has moved 1.5 Å off its site.", "These energies put the crystal 22 meV per atom above its competing phases of other formulas, which is within the functional's error, so it is taken as level with them, which narrows the chemical potentials' range or fixes them.", "At a charge of +1 the defect can capture an electron from the conduction-band bottom, which frees 1.89 eV. The atoms then move, by 4.2 amu^½ Å in mass-weighted distance, and give 0.99 eV to phonons, so the emission peaks at 0.90 eV. Of that relaxation, 0.30 eV is the correction for the cell's size, mostly for the ions' polarisation beyond it. The motion and its forces are only those within the cell. By the forces that set off that motion, the phonons' mean energy is 60 meV, and so the Huang–Rhys factor is 17. That makes the band 0.57 eV wide at half its height in the cold, and 0.63 eV at 300 K. The two states' parabolas cross 0.21 eV up, which is the classical barrier to capture without light. Any error in HSE06's gap passes into these energies. Stiff modes rule the phonons' mean energy, so the Huang–Rhys factor is a lower bound. This isn't the light of a transition within Pt's own d or f shells, which wasn't calculated. In our tests of an earlier version of this method in GaN, emission peaks were 0.15 to 0.9 eV too low, or 4 to 26% of its gap.", "Where Pt has a partly filled d or f shell, its levels are less sure, since r²SCAN misplaces such a shell.", "These numbers aren't settled, and are only for information. With the Fermi level at the valence-band top, the formation energy came out at 1.07 eV at a charge of +3.", "O₂ is taken as no richer than at 1000 K and 1 bar, and all else is at 0 K.", "The level (+2/+1) lies inside r²SCAN's own valence band, and would leave the gap if it moved with that edge to HSE06's. HSE06 often makes so wide a gap too narrow, by a few tenths of an eV or, in the widest, by over 2 eV, so levels may lie further from one edge or both than is given, and one just inside the true gap may be missed. The edges' error also passes into the formation energies of charged states, and of those with a shallow or localised carrier.", "The chemical potentials rest on energies at 0 K in r²SCAN, by our DFT code, of the elements, the host and any competing phases, each relaxed within its symmetry and searched for lower magnetic states in small cells. Those phases were picked from lists of known and predicted crystals by earlier calculations and learned potentials' estimates, so one may have been missed. Unmeasured cells that seem to be only the host with a little of the guest weren't counted.", "The potentials depend on a compound of which our lists have no measured structure. If it isn't really so stable, the defect would usually cost less."], "on HSE06": ["Our DFT code then relaxed the perfect cell and five of the defect's structures in HSE06, on the same lattice. The perfect cell's atoms moved by up to 0.01 Å, which gained 0.02 eV, and the defect's structures were given the same moves beforehand. The valence-band top and the gap of 3.06 eV are HSE06's by our DFT code for the crystal's own cell, whose atoms were relaxed likewise, but on a k-mesh and with its symmetry kept. That widened the gap by 0.03 eV.", "At each structure's end our DFT code searched for a lower electronic state, with the net spin free. The atoms were held in that search, so it can miss a state that is lower only once they have moved. At a charge of +3 the state that counts is that search's, with opposed moments and no net spin, and lies 0.10 eV below the state with no net spin from which the search began, which is part of its gain on relaxing.", "As the Fermi level rises through the gap, the defect's charge goes from +2 to +1, then 0, then −1. (+2/+1) lies 0.04 eV above the valence-band top and 3.01 eV below the conduction-band bottom. (+1/0) lies 1.01 eV above the valence-band top and 2.05 eV below the conduction-band bottom. (0/−1) lies 2.11 eV above the valence-band top and 0.95 eV below the conduction-band bottom.", "Counting from the valence-band top, the study from r²SCAN's energies, in HSE06's gap of 3.03 eV on r²SCAN's structure, has (+2/+1) at 0.42 eV; (+1/0) at 1.13 eV; (0/−1) at 2.14 eV.", "At a charge of +1, with two unpaired electrons and 56% of the atoms' spin on one Pt, it has 5 O at 1.98 Å, where Ga had 5 O at 1.91 to 1.97 Å. At a charge of +2, with one unpaired electron and 47% of the atoms' spin on one Pt, it has 5 O at 1.88 to 1.99 Å, where Ga had 5 O at 1.91 to 1.97 Å. At a charge of 0, with one unpaired electron and 65% of the atoms' spin on one Pt, it has 5 O at 1.99 to 2.16 Å, where Ga had 5 O at 1.91 to 1.97 Å. At a charge of −1, it has 4 O at 2.00 to 2.03 Å, where Ga had 5 O at 1.91 to 1.97 Å (of which 1 O is now 2.61 Å away), and lies 0.5 Å off the site.", "The defect's own relaxation in HSE06 gained 0.30 eV at +3, 0.37 eV at +2, 0.07 eV at +1, 0.04 eV at 0 and 0.05 eV at −1.", "At a charge of +1 the defect can capture an electron from the conduction-band bottom, which frees 2.05 eV. The atoms then move, by 3.9 amu^½ Å in mass-weighted distance, and give 1.02 eV to phonons, so the emission peaks at 1.04 eV. Of that relaxation, 0.32 eV is the correction for the cell's size, mostly for the ions' polarisation beyond it. The motion and its forces are only those within the cell. By the forces that set off that motion, the phonons' mean energy is 73 meV. That makes the band 0.64 eV wide at half its height in the cold, and 0.68 eV at 300 K. The two states' parabolas cross 0.26 eV up, which is the classical barrier to capture without light. Any error in HSE06's gap passes into these energies. Stiff modes rule the phonons' mean energy, and far softer ones the atoms' motion, so that Huang–Rhys factor can't be trusted. This isn't the light of a transition within Pt's own d or f shells, which wasn't calculated. This hybrid's light, as it's calculated here, wasn't checked against measurement.", "Where Pt has a partly filled d or f shell, its levels are less sure, since its starting structures and spins come from semilocal functionals, and a hybrid too can misplace such a shell. That near the valence-band top, and at so high a charge, (+2/+1) may not lie in the gap at all, given the error of the correction for the cell's size.", "HSE06 often makes so wide a gap too narrow, by a few tenths of an eV or, in the widest, by over 2 eV, so levels may lie further from one edge or both than is given, and one just inside the true gap may be missed."], "on DD-RSH-CAM": ["Our DFT code then relaxed the perfect cell and five of the defect's structures in DD-RSH-CAM, on the same lattice. The perfect cell's atoms moved by up to 0.02 Å, which gained 0.06 eV, and the defect's structures were given the same moves beforehand. The valence-band top and the gap of 4.49 eV are DD-RSH-CAM's by our DFT code for the crystal's own cell, whose atoms were relaxed likewise, but on a k-mesh and with its symmetry kept. That widened the gap by 0.06 eV. DD-RSH-CAM's share of exact exchange falls from 100% at short range to 24% at long range, which is the inverse of the crystal's electronic permittivity, and is half way between at 0.3 Å.", "At each structure's end our DFT code searched for a lower electronic state, with the net spin free. The atoms were held in that search, so it can miss a state that is lower only once they have moved. At a charge of +3 the state that counts is that search's, with opposed moments and no net spin, and lies 0.78 eV below the state with no net spin from which the search began, which is part of its gain on relaxing.", "As the Fermi level rises through the gap, the defect's charge goes from +2 to +1, then 0, then −1. (+2/+1) lies 0.85 eV above the valence-band top and 3.63 eV below the conduction-band bottom. (+1/0) lies 1.92 eV above the valence-band top and 2.56 eV below the conduction-band bottom. (0/−1) lies 3.15 eV above the valence-band top and 1.34 eV below the conduction-band bottom.", "Counting from the valence-band top, the study from r²SCAN's energies, in HSE06's gap of 3.0 eV, has (+2/+1) at 0.42 eV; (+1/0) at 1.13 eV; (0/−1) at 2.14 eV. That puts (+2/+1) 2.61 eV, (+1/0) 1.89 eV and (0/−1) 0.88 eV below HSE06's conduction-band bottom.", "At a charge of +1, with two unpaired electrons and 58% of the atoms' spin on one Pt, it has 5 O at 1.97 Å, where Ga had 5 O at 1.91 to 1.96 Å. At a charge of +2, with one unpaired electron and 48% of the atoms' spin on one Pt, it has 5 O at 1.87 to 1.98 Å, where Ga had 5 O at 1.91 to 1.96 Å. At a charge of 0, with one unpaired electron and 68% of the atoms' spin on one Pt, it has 5 O at 1.99 to 2.16 Å, where Ga had 5 O at 1.91 to 1.96 Å. At a charge of −1, it has 4 O at 2.01 Å, where Ga had 5 O at 1.91 to 1.96 Å (of which 1 O is now 2.64 Å away), and lies 0.5 Å off the site.", "At a charge of +3 it can rearrange, but the best such structure that was found misses being stable by 0.05 eV where it comes nearest: it has 5 O at 1.82 to 1.98 Å, where Ga had 5 O at 1.91 to 1.96 Å, and one O atom has moved 1.3 Å off its site.", "The defect's own relaxation in DD-RSH-CAM gained 1.23 eV at +3, 0.67 eV at +2, 0.08 eV at +1, 0.05 eV at 0 and 0.08 eV at −1.", "At a charge of +1 the defect can capture an electron from the conduction-band bottom, which frees 2.56 eV. The atoms then move, by 3.6 amu^½ Å in mass-weighted distance, and give 1.10 eV to phonons, so the emission peaks at 1.46 eV. Of that relaxation, 0.33 eV is the correction for the cell's size, mostly for the ions' polarisation beyond it. The motion and its forces are only those within the cell. By the forces that set off that motion, the phonons' mean energy is 76 meV, and so the Huang–Rhys factor is 15. That makes the band 0.68 eV wide at half its height in the cold, and 0.72 eV at 300 K. The two states' parabolas cross 0.48 eV up, which is the classical barrier to capture without light. Any error in DD-RSH-CAM's gap passes into these energies. Stiff modes rule the phonons' mean energy, so the Huang–Rhys factor is a lower bound. This isn't the light of a transition within Pt's own d or f shells, which wasn't calculated. This hybrid's light, as it's calculated here, wasn't checked against measurement.", "Where Pt has a partly filled d or f shell, its levels are less sure, since its starting structures and spins come from semilocal functionals, and a hybrid too can misplace such a shell.", "In our tests on oxides of Zn, Cd or main-group metals, DD-RSH-CAM's gap was usually wider than the measured one, in nine of them by 0.7 eV on average. So this gap may be too wide, and levels may lie nearer one edge or both than is given."]}, "run_times": ["HSE06 single point, with a search for lower states, in our DFT code (63 atoms): 171 s on 8 vCPUs (AMD EPYC).", "HSE06 relaxation, with a search for lower states, in our DFT code (63 atoms): 124 s on 8 vCPUs (AMD EPYC).", "HSE06 band edges of the host in our DFT code (7 atoms): 11 s on 16 vCPUs (AMD EPYC).", "HSE06 relaxation of the host's own cell in our DFT code (7 atoms): 36 s on 8 vCPUs (AMD EPYC).", "HSE06 band edges of the host in our DFT code (7 atoms): 19 s on 8 vCPUs (AMD EPYC).", "HSE06 relaxation, with a search for lower states, in our DFT code, 4 runs (63 atoms): 29 to 43 s each on one H200.", "HSE06 relaxation, with a search for lower states, in our DFT code (63 atoms): 26 s on one H100.", "DD-RSH-CAM single point, with a search for lower states, in our DFT code (63 atoms): 296 s on 8 vCPUs (AMD EPYC).", "DD-RSH-CAM relaxation, with a search for lower states, in our DFT code (63 atoms): 214 s on 8 vCPUs (AMD EPYC).", "DD-RSH-CAM band edges of the host in our DFT code (7 atoms): 19 s on 16 vCPUs (AMD EPYC).", "DD-RSH-CAM relaxation of the host's own cell in our DFT code (7 atoms): 60 s on 8 vCPUs (AMD EPYC).", "DD-RSH-CAM band edges of the host in our DFT code (7 atoms): 63 s on 8 vCPUs (Intel Xeon).", "DD-RSH-CAM relaxation, with a search for lower states, in our DFT code, 5 runs (63 atoms): 38 to 81 s each on one H200.", "HSE06 single point, with a search for lower states, in our DFT code (63 atoms): 26 s on one H200.", "DD-RSH-CAM single point, with a search for lower states, in our DFT code (63 atoms): 43 s on one H200.", "HSE06 single point of a reference in our DFT code, 2 runs (1 to 4 atoms): 17 to 37 s each on 8 vCPUs (AMD EPYC).", "r²SCAN single point, with a search for lower states, in our DFT code, 5 runs (63 atoms): 44 to 161 s each on 8 vCPUs (AMD EPYC).", "r²SCAN single point of a reference in our DFT code, 2 runs (1 to 4 atoms): 3 to 5 s each on 8 vCPUs (AMD EPYC).", "G₀W₀ of the host in our DFT code (7 atoms): 41 s on 16 vCPUs (AMD EPYC).", "G₀W₀ of a doped supercell in our DFT code (63 atoms): 65 s on 16 vCPUs (AMD EPYC)."]}